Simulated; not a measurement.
{"formula": "Ba2YNpO6", "space_group": "C2/m", "property": "orbital make-up of the electronic states", "method": {"name": "r²SCAN+U (U = 1 eV on Np), with Löwdin's projections of the states", "program": "dft", "known_error": "We haven't tested it with a U on an f shell, and without a U another choice of orbitals often changes a share by 10 to 60% of itself, and typically moves a centre by 0.1 eV, or by 0.3 for an early metal's d and 0.7 for a metal's p."}, "notes": ["The DFT code projects the states on free atoms' orbitals, made orthogonal by Löwdin's method, and our own script averages over energy, so counts and shares are approximate.", "A shell's centre is the mean energy of the middle 80% of its filled states, over all its element's atoms, and its marks are the means around their 10% and 90% points. Its count includes its share of the bonds, so a formally empty shell has one too.", "What a shell has below the lowest energy that is counted, as in the 2s bands of N, O and F, is left out, so its count can be short.", "Energies are from the valence-band top, and states are counted down to −12 eV, or −17 for Ba 5p. A shell may have gaps between its marks, so its centre is a mean and needn't be a level. Weight in a distant band can pull a mark far out, and the centre too.", "The U lowers the filled states of the shell that it acts on and raises the empty ones, so these figures depend on its size.", "In reality the 5f states of Np are much changed by spin–orbit coupling and by correlation, which are left out, so their figures are only a rough guide.", "The shares of the highest filled and the lowest empty state are means over any states that are degenerate with them. Those within 0.3 eV can differ, since a flatter band nearby can outweigh that state.", "The rest of the states lies in shells that aren't named, such as most elements' outer s, or in no orbital, as between the atoms. Most metals' empty p shells aren't projected on, so their neighbours' counts and shares take in part of that weight.", "The empty d shell of Ba is projected on for the shares, and not for the counts.", "The d shells of Ba, Y and Np are wide enough to take in part of the neighbours' states, so their weight in the filled states can be too high.", "These states are calculated without spin–orbit coupling, which would split Ba 5p.", "The remaining notes are on the crystal's structure and ground state.", "The ground state's moments on neptunium are the spins alone, without the orbital moments that spin–orbit coupling brings. The real moments on neptunium, and their order, may be quite different, or they may vanish.", "With spin–orbit coupling a gap in r²SCAN+U is usually too narrow, so it needn't be nearer the real one than the gap without.", "r²SCAN+U can choose the wrong magnetic order, or give one to a crystal that really has none."], "caution": "The crystal's structure or ground state is in some doubt; see the notes after the results.", "values": {"filled_shells": {"Ba 5p": {"electrons_per_atom": 5.9, "centre_eV": -12.11, "lower_mark_eV": -12.3, "upper_mark_eV": -11.4}, "Y 4d": {"electrons_per_atom": 1.2, "centre_eV": -3.49, "lower_mark_eV": -4.5, "upper_mark_eV": -2.3}, "Np 6d": {"electrons_per_atom": 1.6, "centre_eV": -3.89, "lower_mark_eV": -4.5, "upper_mark_eV": -3.2}, "Np 5f": {"electrons_per_atom": 3.6, "centre_eV": -1.77, "lower_mark_eV": -3.3, "upper_mark_eV": -0.1}, "O 2p": {"electrons_per_atom": 4.9, "centre_eV": -2.93, "lower_mark_eV": -4.2, "upper_mark_eV": -1.8}}, "shares_within_0.3_eV_of_the_valence_band_top_percent": {"Np 5f": 75, "O 2p": 20, "Ba 5d": 2, "Y 4d": 1, "the rest": 1}, "shares_within_0.3_eV_of_the_conduction_band_bottom_percent": {"Np 5f": 81, "O 2p": 13, "Y 4d": 2, "Ba 5d": 1, "the rest": 3}, "shares_of_the_highest_filled_state_percent": {"Np 5f": 71, "O 2p": 27, "Ba 5d": 1, "the rest": 1}, "shares_of_the_lowest_empty_state_percent": {"Np 5f": 85, "O 2p": 8, "Y 4d": 4, "Ba 5d": 2, "the rest": 1}}, "structure": {"cell": {"a": 10.603, "b": 6.123, "c": 6.192, "beta": 125.43}, "sites": [["Ba", "4i", 0.2511, 0, 0.7582], ["Y", "2a", 0, 0, 0], ["Np", "2d", 0, 0.5, 0.5], ["O", "4i", 0.2573, 0, 0.3267], ["O", "8j", 0.0397, 0.2563, 0.7842]], "relaxed_in": "r²SCAN+U (U = 1 eV on Np)", "starting_structure": "a calculated one from the Alexandria database"}, "ground_state": {"method": "r²SCAN+U", "program": "dft", "energy_above_hull_meV_per_atom": 0, "magnetic_order": "antiferromagnetic"}, "notes_on_the_results": {"notes": ["The highest energy at which Ba 5p holds most of the states is −11.92 eV, and the next band begins 7.20 eV above that.", "The remaining notes are on the crystal's structure and ground state.", "The crystal's relaxation began in space group I4/m with 10 atoms in the primitive cell, and didn't keep that symmetry.", "The electrons with a U may settle in several states, and this is the lowest that a search found in this cell. An order of f orbitals can distort a crystal far more here than it really does."]}, "run_times": {"this_property": ["r²SCAN+U single point with density of states, 2 runs (20 atoms, 75 k-points, 726-point k-mesh for the density of states, spin-polarised): 1.9 to 6.4 min each on 16 vCPUs.", "Of these, the runs added for the analysis of the shells (methods run: r²SCAN+U) used 1.7 vCPU-hours.", "Of these, the runs added for the analysis of the band edges (methods run: r²SCAN+U) used 31 vCPU-minutes.", "A calculation may also rest on runs that weren't added for it."]}}